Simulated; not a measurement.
{"formula": "BiTi8O7", "space_group": "Cmmm", "property": "core-level shift in X-ray photoemission", "of": {"line": "O 1s", "reference": "IrO₂, in space group 136"}, "method": {"name": "r²SCAN without spin–orbit coupling, with a core electron lifted to the Fermi level on one atom in a supercell of 48 atoms, and the valence electrons relaxed (ΔSCF). Our own script subtracts the reference crystal's result", "program": "VASP 6.6.1", "known_error": "Our only tests on magnets were ten lines of Fe, Co, Ni, NiO, Co₃Sn₂S₂, CuBi₂O₄ and VN (to which r²SCAN gives moments), of which divalent Cu's lay 1.5 eV below the measured one, and the others from 0.7 below to 0.4 above, while in ionic oxides without moments most lines were about 1 eV too high."}, "notes": ["The spins were started in the crystal's ferromagnetic order. The reference, IrO₂, is calculated with no moments allowed, so any shift includes what the moments themselves do.", "The sites of O are numbered as the structure lists them, and a value without a site is the mean over its atoms.", "A positive shift is a higher binding energy than the reference's. The initial-state part is from the level's depth in the ground state, and the screening part is positive where the hole is screened less well than in the reference. Satellites, vibrations and surfaces are left out.", "The level's depth is from the crystal's own cell, and the screening part from two runs of the supercell with the same settings, with the hole and without. There the hole's atom is a species of its own, and the others may have softer PAW files.", "The reference was calculated at its measured structure.", "The remaining notes are on the crystal's structure and ground state.", "Without a U, r²SCAN can turn an insulating oxide or halide with moments into a metal."], "caution": "Some of these results are doubtful; see the notes after them.", "values": {"binding_energy_from_the_fermi_level_eV": 531.29, "binding_energy_shift_eV": 1.29, "initial_state_part_eV": 0.72, "screening_part_eV": 0.57, "binding_energy_from_the_fermi_level_by_site_eV": {"O1": 531.3, "O2": 531.76, "O3": 531.05}, "binding_energy_shift_by_site_eV": {"O1": 1.3, "O2": 1.76, "O3": 1.05}, "initial_state_part_by_site_eV": {"O1": 0.88, "O2": 1.12, "O3": 0.48}, "screening_part_by_site_eV": {"O1": 0.42, "O2": 0.65, "O3": 0.57}, "counted_from": "the Fermi level", "reference_counted_from": "the Fermi level"}, "structure": {"cell": {"a": 7.791, "b": 16.872, "c": 3.02}, "sites": [["Bi", "2a", 0, 0, 0], ["Ti", "4h", 0.328, 0, 0.5], ["Ti", "4j", 0, 0.2957, 0.5], ["Ti", "8p", 0.1841, 0.1713, 0], ["O", "2b", 0.5, 0, 0], ["O", "4j", 0, 0.1778, 0.5], ["O", "8q", 0.1777, 0.3795, 0.5]], "relaxed_in": "r²SCAN", "starting_structure": "a calculated one from the Materials Project"}, "ground_state": {"method": "r²SCAN", "program": "our DFT code", "energy_above_hull_meV_per_atom": 29, "magnetic_order": "ferromagnetic", "kind_of_order_is_decided_in_this_method": false}, "notes_on_the_results": {"notes": ["A magnetic oxide or halide that has no gap here may be a false metal, whose orbitals can rearrange throughout the supercell once the hole lowers the symmetry, and so make the hole too cheap. A cell of 16 atoms gives the same cost within 0.1 eV, which shows no sign of such a rearrangement. It doesn't tell whether the real crystal has a gap.", "The remaining notes are on the crystal's structure and ground state.", "The magnetic order is undecided, since the lowest states are too close to rank with confidence. DFT often gives a metal weak moments that the real one lacks, so this one's may not be real."]}, "run_times": {"this_property": ["VASP, r²SCAN ground state with its core levels, 2 runs: 61 s (6 atoms, 1,408 k-points) and 19 min (16 atoms, 432 k-points, spin-polarised) on 16 vCPUs (AMD EPYC).", "VASP, r²SCAN ΔSCF core-level binding energy from a ground state and a core-hole run, 7 runs: from 3.0 min (16 atoms, 112 k-points, spin-polarised) to 32 min (48 atoms, 48 k-points, spin-polarised) on 16 vCPUs, summing to 99 min.", "Together these used 32 vCPU-hours.", "Its runs, timed or not, include those on its reference."]}}